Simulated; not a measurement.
{"material": "amorphous Si₃₈Ge₂₂Te₄₀", "family": "selector and phase-change alloys", "design": {"base": "Te", "second": "Si", "second_percent": 38, "third": "Ge", "third_percent": 22, "fourth": null, "fourth_percent": 0}, "nominal_atomic_percent": {"Ge": 22.0, "Si": 38.0, "Te": 40.0}, "method": "A learned potential (a NEP) cooled 6 melts of about 100 atoms (starting temperature 1200 K) at 0.7 K/ps, under 0.3 GPa, and another, PET-MAD, annealed them. r²SCAN+rVV10 then relaxed each glass's atoms and volume at 0 K. The melts were cooled under a load, which was chosen to bring six trial glasses near their measured densities. So fast a quench leaves more disorder than a real glass has, and the composition may really crystallise or unmix. The cells were relaxed in r²SCAN+rVV10 at one k-point, without spin, first by VASP and then more tightly by our DFT code, which moved a cell's atoms by up to 0.83 Å. The density, the neighbours, the spectrum and HSE06's levels are our DFT code's, of the cells as it left them. The moduli, the formation energy and any dielectric constant are VASP's, of the cells as VASP had left them. A cell counts as relaxed if no force is over 0.15 eV/Å. A learned potential proposes how the ions follow a strain or a field, and directions in which it slides are pinned. That can leave one cell's modulus a fifth too high. The moduli are Voigt's averages, an upper bound. Neighbours are counted within 0.4 Å of the sum of their covalent radii but not across four-membered rings, and their means are over the atoms. The mean bond length averages each kind of bond's median. The formation energy is from the elements' crystals and molecules, whose runs had their own cutoff and k-meshes, with no correction. The electrons' responses are plain r²SCAN's. The spectrum is our DFT code's, of independent electrons on a 2×2×2 mesh, with the empty bands raised by HSE06's shift. Tauc's line is fitted where α is 100,000 to 400,000 per cm. The index is at 1550 nm, from that spectrum alone. The index leaves out the defects' absorption, below the Tauc gap or under 0.25 eV in r²SCAN. From that cut up to the foot of the range of Tauc's fit, or to 0.2 eV above the cut if that is higher, ε₂ is capped by a curve of Tauc's form, (1 − cut/E)², which is scaled to meet the spectrum there, so that ε₂ falls to zero with no step. That shape is a choice. The index's standard error holds the cut and the cap still. A nearly gapless cell's index can be a fifth from the others'. In plain r²SCAN the mean gap of the cells is 0.53 eV at Γ, but 0.38 eV on the spectrum's mesh, so a gap at Γ can overstate a cell's band gap.", "check_against_measurements": {"summary": "Against measurements on chalcogenide films and glasses, this method's mean error, and its root-mean-square error in a change, were: density 3% low and 4% (32 cases, and 1 with no value); Young's modulus 14% low and 20% (32 cases); index 7% high and 11% (18 cases); dielectric constant κ 4% high and 24% (8 cases, and 2 with no value); Tauc gap 22% low and 29% (27 cases). Over amorphous materials of all sorts, they were 1% high and 2% for 50 bond lengths, and 1% high and 13% for 53 coordination numbers. Between like materials the Tauc gap did no better than predicting no change. There were too few cases to judge dielectric constant κ. No formation energy or thermal conductivity was compared. The check didn't have the cap on the spectrum, or our DFT code's relaxation, spectra and levels, so the errors with those are untested.", "properties": {"density": {"bar": "met", "least_change_taken_as_resolved": "10%"}, "Young's modulus": {"bar": "missed, with an error in a change of 20%, against a bar of 13% and 44% for predicting no change", "least_change_taken_as_resolved": "22%"}, "refractive index": {"bar": "missed, with an error in a change of 11%, against a bar of 3.5% and 22% for predicting no change", "least_change_taken_as_resolved": "13%"}, "mean bond length": {"bar": "missed, with an error in a change of 2.7% among films, against a bar of 2% and 22% for predicting no change", "least_change_taken_as_resolved": "4%"}, "mean coordination number": {"bar": "missed, with an error in a change of 13% (15% among films), against a bar of 10% and 69% for predicting no change", "least_change_taken_as_resolved": "17%"}}, "failed": {"Tauc gap, between like materials": "an error in a change of 29%, against a bar of 9% and 24% for predicting no change"}}, "density_g_per_cm3": {"mean": 4.472, "standard_error": 0.033, "cells": 6}, "youngs_modulus_gpa": null, "refractive_index": {"mean": 3.74, "standard_error": 0.067, "cells": 6}, "static_dielectric_constant": {"mean": 16.299, "standard_error": 1.022, "cells": 3}, "tauc_gap_ev": {"mean": 0.811, "standard_error": 0.046, "cells": 6}, "mean_coordination": {"mean": 3.187, "standard_error": 0.01, "cells": 6}, "mean_bond_length_angstrom": {"mean": 2.508, "standard_error": 0.007, "cells": 6}, "formation_energy_ev_per_atom": {"mean": 0.094, "standard_error": 0.002, "cells": 6}, "reuss_lower_bound_on_youngs_modulus_gpa": null, "neighbours": {"Ge": {"Ge": {"number": 0.742, "median_distance_angstrom": 2.499}, "Si": {"number": 1.394, "median_distance_angstrom": 2.418}, "Te": {"number": 1.538, "median_distance_angstrom": 2.692}}, "Si": {"Ge": {"number": 0.807, "median_distance_angstrom": 2.418}, "Si": {"number": 1.851, "median_distance_angstrom": 2.353}, "Te": {"number": 1.338, "median_distance_angstrom": 2.543}}, "Te": {"Ge": {"number": 0.846, "median_distance_angstrom": 2.692}, "Si": {"number": 1.271, "median_distance_angstrom": 2.543}, "Te": {"number": 0.033, "median_distance_angstrom": 2.91}}}, "spectrum": {"note": "Near and below the gap it includes the defect states that so fast a quench leaves. There one cell's transition can dominate, and so coarse a mesh can exaggerate it.", "photon_energy_ev": [0.3, 0.8, 1.3, 1.8, 2.3, 2.8, 3.3, 3.8], "epsilon_2": [0.0, 2.768, 4.417, 6.845, 9.541, 11.481, 13.48, 14.897]}, "each_cells_hse06_gap_between_levels_at_gamma_ev": [0.789, 0.59, 0.796, 0.891, 0.815, 0.82], "hse06_shift_of_the_spectrum_ev": 0.317, "each_cells_refractive_index": [3.566, 3.981, 3.729, 3.702, 3.866, 3.577], "notes_on_the_results": {"why_null": "Values of youngs_modulus_gpa and reuss_lower_bound_on_youngs_modulus_gpa that aren't known to be sound are left out.", "remarks": ["Cell 2 gave no response to a field. As VASP had left it, its gap in r²SCAN is under 0.25 eV, which is too narrow for a finite field.", "HSE06's highest filled and lowest empty levels at Γ may be a defect's.", "HSE06's shift is how much further apart it puts the six levels on each side of the gap, on average, than r²SCAN does.", "Tauc's line is fitted to the cells' mean r²SCAN spectrum of independent electrons, raised by HSE06's shift, where α is 100,000 to 400,000 cm⁻¹.", "The cells that have a spectrum have a mean density of 4.472 g/cm³.", "The index depends on the place and the shape of its cut. With a linear ramp from 0.2 eV below the cut to 0.2 eV above it, in place of the cap, it would be 3.893."]}, "run_times": ["melt and quench on a learned NEP in LAMMPS, and an anneal on PET-MAD-S 1.6, 6 runs (100 atoms): 1,336 to 1,446 s each on 4 vCPUs (AMD EPYC).", "r²SCAN+rVV10 relaxation in our DFT code, 6 runs (100 atoms): 44 to 141 s each on 8 vCPUs (AMD EPYC).", "r²SCAN optical spectrum and HSE06 levels in our DFT code, 6 runs (100 atoms): 79 to 244 s each on 16 vCPUs (AMD EPYC, Intel Xeon)."]}